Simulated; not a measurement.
{"formula": "TiNbVMo", "space_group": "F-43m", "property": "relaxed structure and formation energy", "method": {"name": "r²SCAN", "program": "dft", "known_error": "On magnetic metals in our tests, it missed measured formation enthalpies by 0.08 eV per atom and volumes by 2% on average. Its competing phases and elements may have used any of our builds. Put on one zero, their energies agreed within 0.13 meV per atom in nine of ten, but about one magnetic run in fifty ended in another state."}, "notes": ["A learned potential took the relaxation's first steps, and DFT finished it. No distortion of lower symmetry was looked for, except any that an order of spins or orbitals brings, so the crystal may be unstable against one.", "The hull is built from a list of measured and predicted phases of these elements, in the same method. Most of those were relaxed by a learned potential and then loosely by DFT, which in a few left the potential's cell as it was.", "In our tests the cohesive energies of 22 transition metals missed by 0.4 eV per atom on average, and a compound carries its elements' errors in proportion.", "The states at the Fermi level are averaged over about 0.1 eV.", "Our list of phases has no other structure of this formula, so none was compared.", "A non-collinear magnetic order, of which none was calculated, may be lower.", "r²SCAN can give a metal moments that are too large, or that the real one lacks, and can choose the wrong order."], "caution": "Some of these results are doubtful; see the notes after them.", "structure": {"cell": {"a": 6.379}, "sites": [["Ti", "4a", 0, 0, 0], ["Nb", "4b", 0.5, 0.5, 0.5], ["V", "4c", 0.25, 0.25, 0.25], ["Mo", "4d", 0.75, 0.75, 0.75]], "relaxed_in": "r²SCAN", "before_relaxation": {"source": "a calculated one from the Alexandria database", "space_group": "F-43m", "cell": {"a": 6.377}, "sites": [["Ti", "4a", 0, 0, 0], ["Nb", "4b", 0.5, 0.5, 0.5], ["V", "4c", 0.25, 0.25, 0.25], ["Mo", "4d", 0.75, 0.75, 0.75]]}}, "values": {"formation_energy_eV_per_atom": -0.068, "energy_above_hull_meV_per_atom": 27, "cohesive_energy_eV_per_atom": 5.42, "band_gap_eV": 0.0, "states_at_fermi_level_per_eV_per_atom": 0.84, "unenhanced_sommerfeld_coefficient_mJ_per_K2_per_mol_of_atoms": 1.97, "density_g_per_cm3": 7.36, "volume_Å3_per_atom": 16.22, "magnetic_order": "antiferromagnetic", "kind_of_order_is_decided_in_this_method": true, "net_moment_μB_per_formula_unit": 0.0, "dimensions_of_bonding": 3, "is_polar": false, "nearest_neighbours_Å": {"Nb–V": 2.76, "Ti–Mo": 2.76, "Ti–V": 2.76}, "neighbours": {"Ti": "4 V at 2.76 Å, 4 Mo at 2.76 Å and 6 Nb at 3.19 Å", "Nb": "4 V at 2.76 Å, 4 Mo at 2.76 Å and 6 Ti at 3.19 Å", "V": "4 Nb at 2.76 Å, 4 Ti at 2.76 Å and 6 Mo at 3.19 Å", "Mo": "4 Ti at 2.76 Å, 4 Nb at 2.76 Å and 6 V at 3.19 Å"}, "lowest_mixture_of_other_formulas": [{"formula": "Nb2V3Mo", "space_group": "R-3m", "share_of_atoms": 0.5, "formation_energy_eV_per_atom": -0.1, "structure_is_from": "Alexandria"}, {"formula": "Ti2Mo", "space_group": "C2/m", "share_of_atoms": 0.333, "formation_energy_eV_per_atom": -0.087, "structure_is_by_analogy": true}, {"formula": "Nb3Mo2", "space_group": "I4/mmm", "share_of_atoms": 0.139, "formation_energy_eV_per_atom": -0.117, "structure_is_from": "Alexandria"}, {"formula": "Ti", "share_of_atoms": 0.028}], "energy_above_that_mixture_meV_per_atom": 27}, "notes_on_the_results": {"notes": ["The formation energy is relative to ω-Ti (lower in r²SCAN than its usual form), bcc Nb, bcc V and bcc Mo.", "In its magnetic order, a distortion strains the crystal by up to 1.1% and shifts atoms by up to 0.01 Å, which is averaged out in the structure that is given."]}, "run_times": {"relaxation_and_ground_state": ["The learned potential PET-OMat, first guess at the structure, which DFT may not use (4 atoms): 10 s on 4 vCPUs (AMD EPYC).", "r²SCAN single point, 8 runs: from 3 s (4 atoms, 9×9×9 k-mesh, light settings) to 26 s (8 atoms, 432 k-points, spin-polarised, light settings) on 4 vCPUs, summing to 76 s.", "r²SCAN single point, 2 runs (spin-polarised): 12 s (8 atoms, 864 k-points) and 21 s (16 atoms, 216 k-points, light settings) on 16 vCPUs.", "r²SCAN relaxation (4 atoms, 9×9×9 k-mesh, spin-polarised, 4 steps): 7 s on 4 vCPUs (AMD EPYC).", "r²SCAN relaxation, 3 runs (spin-polarised): from 7 s (4 atoms, 15×15×15 k-mesh, 2 steps) to 15 s (8 atoms, 864 k-points, 5 steps) on 16 vCPUs (AMD EPYC), summing to 34 s.", "r²SCAN single point with band energies (8 atoms, 864 k-points, bands at 180 k-points, spin-polarised): 24 s on 16 vCPUs (Intel Xeon).", "Together these used 30 vCPU-minutes."]}}